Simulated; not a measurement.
{"material": "amorphous Si₉₃Zr₇ oxynitride with 62% N", "nominal_atomic_percent": {"N": 37.46, "O": 22.96, "Si": 36.81, "Zr": 2.77}, "how_its_cells_were_made": "The learned potential PET-MAD-S 1.6 cooled 6 melts of about 100 atoms (starting temperature 3800 to 4200 K) at 84 to 92 K/ps, with its pressure corrected to DFT's, to 45% of their starting temperature, and then to 300 K in a few ps. VASP, in r²SCAN+rVV10 without spin, then relaxed each glass's atoms and volume at 0 K. Springs kept the hot anions from pairing. So fast a quench leaves more disorder than a real glass has, and the composition may really crystallise or unmix.", "cells": 6, "density": {"method": "The volume that VASP's r²SCAN+rVV10 gave after the learned potential's quench.", "known_error": "It was 4% from the measured density (root mean square) in 45 oxide glasses and dense films.", "g_per_cm3": 3.05}, "thermal_conductivity": {"method": "Calculated by the harmonic theory of Allen and Feldman, in r²SCAN+rVV10 without spin, by our plane-wave PAW DFT code. That relaxed each cell's atoms again at its volume, to 0.003 eV/Å, and found its force constants by perturbation theory, at 500 eV and Γ. They were interpolated to 4×4×4 wavevectors, with the long-ranged forces of the Born charges. A mode's diffusivity sums its couplings to the others by the heat flux, and we gave that sum's delta function a Gaussian's standard deviation of 1.6 to 1.8 meV, which is four spacings of the lower half of the modes. The modes have Bose–Einstein statistics, and the structure is frozen at every temperature. Anharmonicity, the long free paths of sound waves, any electrons' heat and a film's interfaces are left out.", "known_error": "It usually reads low, and it failed its check on films. For about 55 bulk oxide glasses at room temperature, it gave a median 0.8 of the measured value, and 0.65 to 1.1 for eight in ten. About a quarter of those were measured as diffusivities, which we multiplied by our own heat capacities. For 19 oxide and nitride films the median was 0.8 too, but that range was 0.5 to 1.6, and it predicted the changes between one laboratory's films no better than assuming none. In–Zn and In–Ga–Zn oxides read 0.45 to 0.75, and no oxide of Hf or Zr could be checked. Other temperatures are nearly unchecked, and the cold values can be much lower still, as Si₃N₄'s was at 100 K.", "numerical_tests": "In tests on three to fourteen oxide cells each, other k-points, a higher cutoff or HSE06 moved the value at 300 K by under 2%. Twice the atoms moved Al₂O₃'s by 2%, and SiO₂'s by −1 ± 8%. VASP's force constants, with our own sum, agreed within 3% in two cells.", "cautions": ["Some of these results are doubtful; see the notes after them."], "at_300_k_w_per_m_k": 1.14, "its_standard_error_over_the_cells": 0.03, "by_cell_at_300_k_w_per_m_k": {"1": 1.17, "2": 1.18, "3": 1.02, "4": 1.23, "5": 1.13, "6": 1.13}, "thermal_diffusivity_at_300_k_mm2_per_s": 0.572, "by_temperature_w_per_m_k": {"100 K": 0.437, "150 K": 0.69, "200 K": 0.885, "250 K": 1.03, "300 K": 1.14, "400 K": 1.3, "500 K": 1.39, "600 K": 1.45}, "notes_on_the_results": {"cautions": ["In cells 4, 5 and 6, halving or doubling the Gaussian changes the value at 100 K by 10 to 12%."]}}, "minimum_thermal_conductivity": {"method": "Cahill and Pohl's formula, for comparison, with the speeds of sound from Voigt's averages of VASP's r²SCAN+rVV10 elastic constants. For those a learned potential proposed how the ions follow a strain.", "known_error": "For about 75 oxides and nitrides, the value at 300 K was a median 1.0 times the measured one, and 0.7 to 1.6 for eight in ten. Such cells' Young's moduli average about a fifth under the measured ones, so the speeds are probably a tenth low.", "longitudinal_and_transverse_speeds_km_per_s": [8.56, 4.9], "at_300_k_w_per_m_k": 1.4, "at_high_temperature_w_per_m_k": 2.0}, "thermodynamics": {"method": "Our harmonic sums over the same r²SCAN+rVV10 modes of our DFT code, at constant volume.", "known_error": "They weren't checked against measurements. They leave out anharmonicity, expansion, the glass transition and the configurational entropy.", "heat_capacity_j_per_g_k": {"100 K": 0.181, "150 K": 0.322, "200 K": 0.45, "250 K": 0.561, "300 K": 0.655, "400 K": 0.796, "500 K": 0.89, "600 K": 0.953}, "vibrational_entropy_at_300_k_j_per_k_and_mole_of_atoms": 11.5, "zero_point_energy_mev_per_atom": 107.0}, "vibrations": {"method": "Our sums over the same harmonic r²SCAN+rVV10 modes and Allen–Feldman diffusivities of our DFT code, with the cells pooled. A participation ratio is 1 where all atoms share a mode's energy equally.", "known_error": "They weren't checked against measurements. In four cells of various glasses, VASP's wavenumbers agreed within about 5 cm⁻¹ (root mean square). So small a cell describes the lowest band poorly, and overstates a localised mode's participation ratio.", "columns": ["per cent of the modes", "their mean diffusivity in mm²/s", "per cent of the conductivity at 300 K", "their mean participation ratio at Γ", "per cent of the infrared intensity at Γ, by the Born charges of every cell"], "by_wavenumber_per_cm": {"0 to 100": [2.0, 1.403, 8.6, 0.15, 0.1], "100 to 200": [9.2, 0.789, 21.1, 0.36, 0.8], "200 to 300": [12.0, 0.682, 22.1, 0.46, 1.5], "300 to 400": [13.2, 0.609, 19.5, 0.49, 3.6], "400 to 500": [12.0, 0.494, 12.6, 0.47, 7.2], "500 to 600": [8.0, 0.415, 5.9, 0.4, 5.7], "600 to 700": [7.8, 0.336, 3.8, 0.35, 5.0], "700 to 800": [8.2, 0.245, 2.3, 0.31, 12.8], "800 to 900": [8.4, 0.228, 1.7, 0.24, 24.2], "900 to 1000": [6.8, 0.24, 1.1, 0.2, 18.6], "1000 to 1100": [6.8, 0.245, 0.9, 0.18, 12.5], "1100 to 1200": [4.5, 0.233, 0.4, 0.11, 6.0], "1200 to 1300": [1.1, 0.117, 0.0, 0.04, 1.8], "1300 to 1400": [0.1, 0.035, 0.0, 0.02, 0.1]}}, "dielectric_response": {"method": "Perturbation theory in r²SCAN+rVV10 by our DFT code, on a shifted 2×2×2 mesh, with the ions' part from the harmonic modes at Γ. One soft mode can dominate that part in a cell, so these are medians over every cell.", "known_error": "These weren't themselves checked against measurements. In 356 oxide cells both constants were a median 2% above those of a method in VASP, whose static constant erred by about 25% against measured oxides. That one was 1.6 to 1.8 times too high for five of nine films with much La or Zr, and only 0.4 to 0.6 of the four highest measured constants, those of Nb₂O₅, SrTa₂O₆, LaLuO₃ and a bismuth borate.", "electronic_dielectric_constant": 3.6, "static_dielectric_constant": 7.74, "mean_born_charges_e": {"N": -2.36, "O": -1.96, "Si": 3.29, "Zr": 4.46}}, "run_times": ["r²SCAN+rVV10 relaxation, perturbation theory with a field and Allen–Feldman sums in our DFT code, 6 runs (96 to 101 atoms): 299 to 391 s each on 16 vCPUs (AMD EPYC)."]}